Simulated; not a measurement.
{"formula": "TaAl3", "space_group": "I4/mmm", "property": "relaxed structure and ground state", "method": {"name": "optB88-vdW", "program": "VASP 6.6.1", "in_general": "The crystal is relaxed with density functional theory in VASP, a plane-wave PAW code, using optB88-vdW, a nonlocal van der Waals functional, with spin. DFT starts from a learned potential's guess (PET-MAD or PET-OMat) where that lies near the starting structure, and from the starting structure too where the guess goes far. A few collinear magnetic orders are tried wherever a moment survives, and the relaxation keeps the starting symmetry unless such an order lowers it. All this is at 0 K, for perfectly ordered crystals, without zero-point energy, spin–orbit coupling or a Hubbard U. VASP gives the energies, forces and stresses, and our own optimiser moves the atoms and the cell, with the stress corrected for the finite cutoff."}, "structure": {"cell": {"a": 3.854, "c": 8.568}, "sites": [["Ta", "2a", 0, 0, 0], ["Al", "2b", 0, 0, 0.5], ["Al", "4d", 0, 0.5, 0.25]], "relaxed_in": "optB88-vdW", "starting_structure": "a measured one from the Crystallography Open Database", "before_relaxation": {"space_group": "I4/mmm", "cell": {"a": 3.841, "c": 8.54}, "sites": [["Ta", "2a", 0, 0, 0], ["Al", "2b", 0, 0, 0.5], ["Al", "4d", 0, 0.5, 0.25]]}}, "values": {"volume_Å3_per_atom": 15.91, "density_g_per_cm3": 6.83, "formation_energy_eV_per_atom": -0.321, "band_gap_eV": 0.0, "magnetic_order": "none"}, "measured": ["Measured at an unlisted temperature: a = 3.841 Å and c = 8.540 Å (Condron et al., Inorganic Chemistry, 2003; COD 4312726). The relaxed volume is 1.0% larger."], "notes_on_the_results": {"notes": ["Relaxed TaAl₃: space group I4/mmm, 4 atoms in the primitive cell, 15.91 Å³ per atom, 6.83 g/cm³", "Neighbours: Ta has 12 Al (4 at 2.73 and 8 at 2.88 Å) [cuboctahedron]. Al1 has 4 Ta at 2.73 Å and 8 Al at 2.88 Å [cuboctahedron]. Al2 has 8 Al (4 at 2.73 and 4 at 2.88 Å) and 4 Ta at 2.88 Å [cuboctahedron]. The shortest Ta–Ta distance is 3.85 Å.", "Formation energy: −0.321 eV per atom, from bcc Ta (space group Im-3m) and fcc Al (space group Fm-3m).", "Magnetism: no moments survive from a start with parallel spins.", "Band gap (optB88-vdW): none, as the valence and conduction bands overlap, by at least 0.43 eV. The density of states at the Fermi level, averaged over about 0.1 eV, is 0.17 per eV per atom."]}, "run_times": {"this_calculation": ["VASP, optB88-vdW single point (4 atoms, 75 k-points, spin-polarised, light settings): 14 s on 16 vCPUs (AMD EPYC).", "The learned potential PET-OMat, finite-difference Hessian to precondition DFT's relaxation, 2 runs (4 atoms): 7 s each on 4 vCPUs (Intel Xeon).", "VASP, optB88-vdW relaxation, 2 runs (4 atoms, 3 steps): 33 s (288 k-points) and 83 s (2,025 k-points) on 16 vCPUs (AMD EPYC).", "VASP, optB88-vdW single point with band energies (4 atoms, 800 k-points, bands at 760 k-points): 66 s on 16 vCPUs (AMD EPYC).", "Together these used 53 vCPU-minutes."]}}